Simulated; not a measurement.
{"formula": "Li4AlRhO6", "space_group": "C2", "property": "Bader charges", "method": {"name": "r²SCAN, with Bader's analysis of the density", "program": "our DFT code", "known_error": "In our tests on over 100 crystals, our DFT code's and VASP's mean charges of an element differed by 0.01 e in the median, and by about 0.3 e at most, in perchlorates, where our DFT code's match a calculation with all the electrons."}, "notes": ["A Bader charge is not an oxidation state: in a salt it's usually smaller, and in an alloy it also counts how the atoms share the space.", "Our own script averages the atoms' charges, and gives any maximum of the density on a bond between two like atoms of a non-metal or metalloid to those atoms.", "Electrons between the atoms, as in an electride, count as an atom's unless the density has a maximum there.", "The remaining notes are on the crystal's structure and ground state.", "Without a U, r²SCAN can turn an insulating oxide or halide with moments into a metal.", "r²SCAN can give a metal moments that are too large, or that the real one lacks, and can choose the wrong order."], "caution": "The crystal's structure or ground state is in some doubt; see the notes after the results.", "structure": {"cell": {"a": 4.988, "b": 8.622, "c": 5.026, "beta": 109.63}, "sites": [["Li", "2a", 0, 0, 0], ["Li", "2a", 0, 0.3196, 0], ["Li", "2a", 0, 0.6646, 0], ["Li", "2b", 0, 0.1612, 0.5], ["Al", "2b", 0, 0.4942, 0.5], ["Rh", "2b", 0, 0.8285, 0.5], ["O", "4c", 0.2214, 0.6566, 0.7286], ["O", "4c", 0.24, 0.4852, 0.2745], ["O", "4c", 0.2475, 0.3405, 0.7266]], "relaxed_in": "r²SCAN", "starting_structure": "a calculated one from the Open Quantum Materials Database"}, "values": {"mean_charges_e": {"Li": 0.9, "Al": 2.58, "Rh": 1.75, "O": -1.32}, "mean_basin_volumes_Å3": {"Li": 2.9, "Al": 3.1, "Rh": 10.0, "O": 12.9}}, "ground_state": {"method": "r²SCAN", "program": "our DFT code", "energy_above_hull_meV_per_atom": 11, "magnetic_order": "ferromagnetic"}, "notes_on_the_results": {"notes": ["The remaining notes are on the crystal's structure and ground state.", "The ground state leaves out spin–orbit coupling, which is strong on Rh, and can change or remove the moments, and with them the order and any gap."]}, "run_times": {"this_property": ["Our DFT code, r²SCAN single point with Bader charges (12 atoms, 1,152 k-points, spin-polarised): 54 s on 16 vCPUs (AMD EPYC)."]}}